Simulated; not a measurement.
{"formula": "K6Si2O7", "space_group": "P2_1/c", "property": "Seebeck coefficient against doping and temperature", "of": {"carriers": "holes"}, "method": {"name": "Boltzmann equation at a constant relaxation time, on r²SCAN's bands with spin–orbit coupling", "program": "The DFT code and BoltzTraP2 26.3.1", "known_error": "In our only tests with gaps over 1 eV in r²SCAN, on three oxides and TiCoSb, whose gaps reach 2.2 eV, it fell short of all 14 measured coefficients, typically by a third. Our checks add no k-points between the lines that a note describes, so a value can occasionally be off by several times what they show, above all where many bands cross near an edge, as in a supercell."}, "notes": ["Each mass is that of one parabolic band with as many holes and the same conductivity or Seebeck coefficient.", "The values without an axis are for grains of all orientations side by side. In so low a symmetry the axes are the conductivity's principal ones, which are found anew at each doping and temperature.", "While one sign of carrier conducts, the coefficient depends on how the relaxation time changes with energy, and not on its length. The second set of values has scattering in proportion to the density of states, which in doped crystals missed measurements by more, nearly always falling short, and sometimes had the wrong sign.", "Doping only moves the Fermi level in the static crystal's bands, which is crude at 10²¹ per cm³. Phonon drag and polarons are left out, and whether the crystal can be so doped or so heated isn't calculated.", "The remaining notes are on the crystal's structure and ground state.", "The gap in r²SCAN is typically 20 to 30% too narrow, by our tests."], "caution": "Some of these results are doubtful; see the notes after them.", "values": {"net_doping_per_cm3": [1e+18, 1e+19, 1e+20, 1e+21], "seebeck_coefficient_microvolt_per_K": {"300 K": [766, 568, 369, 170], "600 K": [806, 608, 409, 208], "900 K": [826, 628, 429, 228]}, "seebeck_coefficient_with_scattering_by_density_of_states_microvolt_per_K": {"300 K": [736, 537, 339, 143], "600 K": [791, 593, 394, 195], "900 K": [821, 622, 424, 224]}, "seebeck_coefficient_by_axis_microvolt_per_K": {"best conducting": {"300 K": [760, 561, 363, 162], "600 K": [797, 598, 400, 198], "900 K": [817, 618, 420, 218]}, "second": {"300 K": [764, 566, 368, 169], "600 K": [806, 607, 408, 207], "900 K": [826, 628, 429, 228]}, "third": {"300 K": [814, 616, 418, 222], "600 K": [845, 646, 447, 246], "900 K": [858, 660, 461, 260]}}, "conductivity_over_relaxation_time_1e18_per_ohm_m_s": {"300 K": [0.0023, 0.023, 0.23, 2.1], "600 K": [0.0013, 0.013, 0.13, 1.2], "900 K": [0.00083, 0.0083, 0.082, 0.76]}, "conductivity_over_relaxation_time_by_axis_1e18_per_ohm_m_s": {"best conducting": {"300 K": [0.0034, 0.034, 0.33, 3.0], "600 K": [0.0017, 0.017, 0.17, 1.6], "900 K": [0.0011, 0.011, 0.11, 0.98]}, "second": {"300 K": [0.003, 0.03, 0.3, 2.7], "600 K": [0.0017, 0.016, 0.16, 1.5], "900 K": [0.0011, 0.011, 0.11, 0.98]}, "third": {"300 K": [0.00056, 0.0056, 0.056, 0.56], "600 K": [0.00044, 0.0044, 0.044, 0.43], "900 K": [0.00034, 0.0034, 0.034, 0.32]}}, "fermi_level_below_the_valence_band_top_eV": {"300 K": [-0.18, -0.12, -0.06, 0.0], "600 K": [-0.42, -0.3, -0.18, -0.05], "900 K": [-0.66, -0.48, -0.3, -0.12]}, "conductivity_mass_in_electron_masses": {"300 K": [12, 12, 12, 14], "600 K": [22, 22, 22, 24], "900 K": [34, 34, 34, 37]}, "seebeck_mass_in_electron_masses": {"300 K": [8.3, 8.3, 8.2, 7.4], "600 K": [5.6, 5.6, 5.6, 5.1], "900 K": [4.4, 4.4, 4.4, 4.1]}, "highest_power_factor_over_relaxation_time_1e10_W_per_m_K2_s": {"300 K": 6.1, "600 K": 5.0, "900 K": 4.0}, "doping_at_that_power_factor_per_cm3": {"300 K": 8e+20, "600 K": 1e+21, "900 K": 1e+21}, "seebeck_coefficient_at_that_power_factor_microvolt_per_K": {"300 K": 190, "600 K": 208, "900 K": 228}, "gap_of_these_bands_eV": 4.26}, "structure": {"cell": {"a": 6.436, "b": 8.87, "c": 10.855, "beta": 124.88}, "sites": [["K", "4e", 0.1028, 0.2179, 0.2224], ["K", "4e", 0.2931, 0.5262, 0.0454], ["K", "4e", 0.4708, 0.149, 0.0857], ["Si", "4e", 0.174, 0.636, 0.6263], ["O", "2a", 0, 0, 0], ["O", "4e", 0.0054, 0.2147, 0.4346], ["O", "4e", 0.2391, 0.5818, 0.7878], ["O", "4e", 0.4279, 0.6589, 0.6287]], "relaxed_in": "r²SCAN", "starting_structure": "a measured one from the Crystallography Open Database"}, "ground_state": {"method": "r²SCAN", "program": "dft", "energy_above_hull_meV_per_atom": 0, "magnetic_order": "none"}, "notes_on_the_results": {"notes": ["The holes are so heavy that they may hop rather than move in bands, which the calculation assumes.", "The bands have a gap of 4.26 eV, against a gap of 4.26 eV without spin–orbit coupling.", "Within 0.3 eV of their top, the valence bands have maxima at Γ (one valley), at the zone-boundary point k = (0.5, 0.5, 0) (one valley, 0.03 eV lower), at a point near k = (0.4, 0.19, −0.63) (one valley, 0.10 eV lower), at the zone-boundary point k = (0.5, 0.5, −0.5) (one valley, 0.10 eV lower) and further off at other points. Here k is in the reciprocal axes of the conventional cell. Valleys with a barrier of under 15 meV between them count as one. Where two bands cross, the interpolation can make the crossing look like a valley.", "The sums count the calculated bands' states within 1.2 eV of the band edges, with BoltzTraP2's limit on the Fermi function's argument (fd._FD_XMAX) set to 60. For the second set, our script finds the mean squared velocity at each energy in bins of 0.005 meV, on up to eight randomly shifted k-meshes.", "BoltzTraP2 interpolated the bands from 368 k-points that symmetry leaves distinct, and misses further points near the edges by about 1 meV. The crystal's lattice planes lie up to 8.9 Å apart, so each k-point near a band edge was put on a line of 12 across the zone, at right angles to those planes. As a check, the sums were repeated with lines of half as many, and with a Fourier series that is smoother from one line to the next, each time with other random shifts. That changes the given tables of Seebeck coefficients and conductivities by 4% or less, with a coefficient's size taken as at least 86 μV/K and at most 500.", "The highest power factor is sought among the dopings of 10¹⁷ to 10²¹ per cm³ that give the coefficient the carriers' own sign, and leave the Fermi level within 0.5 eV of the gap. At 600 and 900 K it is still rising at one of those limits."]}, "run_times": {"this_property": ["r²SCAN+SOC single point with band energies, 3 runs (30 atoms, 24 k-points): from 40 s (bands at 46 k-points) to 2.0 min (bands at 74 k-points) on 16 vCPUs, summing to 3.5 min.", "r²SCAN+SOC single point with band energies, 2 runs (30 atoms, 24 k-points, bands at 128 k-points): 2.6 to 4.7 min each on 16 vCPUs (Intel Xeon).", "BoltzTraP2, band interpolation and Boltzmann transport, 3 runs (30 atoms, 17 bands): from 14 s (263 irreducible k-points) to 16 s (368 irreducible k-points) on 4 vCPUs (AMD EPYC), summing to 46 s.", "BoltzTraP2, band interpolation and search for valleys (30 atoms, 17 bands, 118 irreducible k-points): 3 s on 4 vCPUs (AMD EPYC).", "Together these used 2.9 vCPU-hours."]}}